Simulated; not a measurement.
{"formula": "Zr2O", "space_group": "P-31m", "property": "orbital make-up of the electronic states", "method": {"name": "r²SCAN, with Löwdin's projections of the states", "program": "our DFT code", "known_error": "In our tests on 61 crystals, our DFT code and VASP agreed within 0.05 eV on a centre and 1 point on a share nine times in ten, but another choice of orbitals often changes a share by 10 to 60% of itself, and typically moves a centre by 0.1 eV, or by 0.3 for an early metal's d and 0.7 for a metal's p."}, "notes": ["Our DFT code projects the states on free atoms' orbitals, made orthogonal by Löwdin's method, and our own script averages over energy, so counts and shares are approximate.", "A shell's centre is the mean energy of the middle 80% of its filled states, over all its element's atoms, and its marks are the means around their 10% and 90% points. Its count includes its share of the bonds, so a formally empty shell has one too.", "What a shell has below the lowest energy that is counted, as in the 2s bands of N, O and F, is left out, so its count can be short.", "Energies are from the Fermi level, and states are counted down to −12 eV. A shell may have gaps between its marks, so its centre is a mean and needn't be a level. Weight in a distant band can pull a mark far out, and the centre too.", "Densities of states are of both spins, and are converged to about 5%, except beside narrow peaks and in dips. Those at the Fermi level are averaged over about 0.1 eV, so beside a steep edge they take in its tail.", "The rest of the states lies in shells that aren't named, such as most elements' outer s, or in no orbital, as between the atoms. Most metals' empty p shells aren't projected on, so their neighbours' counts and shares take in part of that weight."], "caution": "The crystal's structure or ground state is in some doubt; see the notes after the results.", "values": {"filled_shells": {"Zr 4d": {"electrons_per_atom": 2.8, "centre_eV": -1.87, "lower_mark_eV": -6.9, "upper_mark_eV": -0.4}, "O 2p": {"electrons_per_atom": 4.8, "centre_eV": -6.86, "lower_mark_eV": -7.6, "upper_mark_eV": -5.7}}, "states_at_the_fermi_level_per_eV_per_atom": 0.33, "mean_states_per_eV_per_atom_in_ranges_from_the_fermi_level": {"−1.5 to 0 eV": 0.82, "−0.3 to 0 eV": 0.49, "0 to 0.3 eV": 0.28, "0 to 1.5 eV": 0.41}, "shares_at_the_fermi_level_percent": {"Zr 4d": 89, "O 2p": 2, "the rest": 9}, "states_at_the_fermi_level_per_eV_per_atom_of_its_element": {"Zr 4d": 0.44, "O 2p": 0.022}}, "structure": {"cell": {"a": 5.628, "c": 5.213}, "sites": [["Zr", "6k", 0.3331, 0, 0.2467], ["O", "1a", 0, 0, 0], ["O", "2d", "1/3", "2/3", 0.5]], "relaxed_in": "r²SCAN", "starting_structure": "a calculated one from the Open Quantum Materials Database"}, "ground_state": {"method": "r²SCAN", "program": "our DFT code", "energy_above_hull_meV_per_atom": 0, "magnetic_order": "none"}, "notes_on_the_results": {"notes": ["Within 1.5 eV of the Fermi level the density of states, per eV and atom and averaged over about 0.1 eV, is highest (1.07) at −0.65 eV. It stays above half of that from −1.73 to −0.18 eV, which reaches beyond those 1.5 eV. Within 1.5 eV of the Fermi level it is lowest (0.28) at +0.20 eV.", "The remaining notes are on the crystal's structure and ground state.", "Only estimates put some other structures of this formula higher, so one may still be lower. They rest partly on a stored DFT result in our DFT code's r²SCAN, and partly on structures that a learned potential relaxed, and DFT didn't."]}, "run_times": {"this_property": ["Our DFT code, r²SCAN single point with density of states (9 atoms, 7×7×7 k-mesh, 2,548-point k-mesh for the density of states): 12 s on 16 vCPUs (AMD EPYC)."]}}